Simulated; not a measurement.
{"formula": "Sr2CuO2I", "space_group": "R-3m", "property": "effective masses", "method": {"name": "r²SCAN without spin–orbit coupling or phonons, as the bare bands' conductivity masses, averaged over each edge's carriers at 300 K", "program": "The DFT code and BoltzTraP2 26.3.1", "known_error": "We have no test on bands as narrow as its holes', whose masses depend strongly on the functional, and whose real carriers often hop as small polarons, while in our tests the electrons' masses of 12 semiconductors were 8% off HSE06's."}, "notes": ["A carrier's mass is the harmonic mean over directions.", "The distance to the next band is the least at one k-point, among the states within 0.1 eV of the edge.", "Spin–orbit coupling on its heavy atoms can change the masses markedly.", "Values are capped at 50 mₑ. A heavier mass is only rough, and the interpolation's noise can make it far too light.", "Coordinates of k are in the reciprocal axes of the conventional cell.", "The remaining notes are on the crystal's structure and ground state.", "r²SCAN binds monovalent Cu in oxides too weakly against divalent Cu and the metal, by about 0.1 eV for each Cu atom in our test against measurement. So it makes Cu₂O unstable against CuO and Cu, though the real one is stable.", "r²SCAN puts Cu's and Ag's filled d levels too high, so such a compound's gap is typically 0.8 to 1.5 eV too narrow, and can close."], "caution": "Some of these results are doubtful; see the notes after them.", "structure": {"cell": {"a": 4.102, "c": 29.565}, "sites": [["Sr", "6c", 0, 0, 0.2522], ["Cu", "3a", 0, 0, 0], ["O", "6c", 0, 0, 0.0606], ["I", "3b", 0, 0, 0.5]], "relaxed_in": "r²SCAN", "starting_structure": "a calculated one, made by putting other elements into a structure from the Materials Project or the Crystallography Open Database and relaxing it with the learned potential PET-OMat"}, "values": {"electron_mass_mₑ": 1.1, "electron_masses_by_direction_mₑ": {"in the ab plane": 0.91, "along c": 2.2}, "electron_density_of_states_mass_mₑ": 2.5, "effective_density_of_conduction_states_at_300_K_per_cm3": 9.9e+19, "conduction_bottom_at": "zone-boundary point k = (0.5, 0, 0.5)", "distance_to_the_next_conduction_band_eV": 1.57, "hole_mass_mₑ": 17, "hole_masses_by_direction_mₑ": {"in the ab plane": 12, "along c": "over 50"}, "hole_density_of_states_mass_mₑ": 25, "effective_density_of_valence_states_at_300_K_per_cm3": 3e+21, "valence_top_at": "zone-boundary point k = (0.5, 0, 0.5)", "distance_to_the_next_valence_band_eV": 0.0}, "ground_state": {"method": "r²SCAN", "program": "dft", "energy_above_hull_meV_per_atom": 14, "magnetic_order": "none"}, "notes_on_the_results": {"notes": ["Holes, whose edge lies at the zone-boundary point k = (0.5, 0, 0.5): 11.7 mₑ in the ab plane and 440 along c, with a harmonic mean of 17.3. Their density-of-states mass, with all bands and valleys, is 24.5 mₑ. At the edge's own wavevector, the next band lies 0.14 eV lower. Among the states within 0.1 eV of the edge, that vertical distance falls to zero.", "HSE06 puts the valence top at zone-boundary point k = (0, 0, 1.5), so the holes' masses may differ from these."]}, "run_times": {"this_property": ["r²SCAN single point with band energies, 4 runs (6 atoms, 100 k-points): from 5 s (bands at 1 k-point) to 17 s (bands at 178 k-points) on 4 vCPUs, summing to 43 s.", "r²SCAN single point with band energies, 2 runs (6 atoms, 100 k-points, bands at 320 k-points): 8 to 10 s each on 16 vCPUs.", "BoltzTraP2, band interpolation and Boltzmann transport (6 atoms, 3 bands, 400 irreducible k-points): 6 s on 4 vCPUs (AMD EPYC).", "Together these used 8.1 vCPU-minutes."]}}